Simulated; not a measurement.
{"reaction": "[V(OH)(H₂O)₅]²⁺ + H⁺ + e⁻ ⇌ [V(H₂O)₆]²⁺", "what": "Reduction of V(III) with only water's ligands, at a net charge of +2, to V(II), with a proton for each electron", "about": "An equilibrium in water at 25 °C and infinite dilution, of the sort that decides what wet etches, cleans and polishes dissolve and keep in solution. A complex here has one central atom, and is given in its lowest form found, with whatever number of bound waters that has. Ions and ligands are crossed to fill series, so many of these species would really precipitate, polymerise or react further, or form too slowly to be seen, and none of that is considered.", "series": ["Reduction of M(III) with only water's ligands, at a net charge of +2, to M(II), with a proton for each electron", "Reduction of V(III) with only water's ligands, at a net charge of q, to V(II), with a proton for each electron"], "method": {"solvent": "There are two models of the water, both inside a continuum. The fuller one gives each solute 12 explicit outer waters, beyond any that are bound to its centre. The other has no outer waters. The continuum has no hydrogen bonds, and hydrates small or highly charged ions too weakly, so without outer waters a reaction that neutralises charge is often too favourable by many powers of ten.", "structures": "The learned potential OrbMol-v2, with a cheap continuum and corrections from DFT, searched the number of bound waters, the donors, the protons' places, the shape and the conformation. The lowest forms were then relaxed in B3LYP-D4 by PySCF, in C-PCM water with SMD's radii, with def2-SVP on H to F, def2-TZVP on heavier atoms (less the main groups' f functions), and diffuse functions on N, chalcogens and halogens. They were ranked by their free energy in ωB97M-V, the main method, less 8 kJ/mol for each bound water, which is our estimate of its gain from outer waters. The lowest was given outer waters, as were any close second and any likely form with one or two more bound waters, which may last only among outer ones. The lowest of those was then taken, by that method and the potential's vibrations, or by DFT's own where those were in doubt. It's used in every method. The model with no outer waters uses the form from which that cluster was begun, which needn't be its own lowest. Except under its clusters, a species is described below as it is with no outer waters.", "outer_waters": "The learned potential searched about 250 arrangements of the outer waters on that form, and B3LYP-D4 relaxed the whole of the likeliest cluster in which the solute keeps its protons and ligands. Its vibrations are from one-sided differences of DFT's forces, less the potential's estimate of their anharmonic error. A solute X has the chemical potential of X(H₂O)₁₂, less that of (H₂O)₁₂ at a twelfth of the liquid's concentration. One minimum so stands for the liquid's many arrangements. Bound waters may come off as it relaxes, which leaves more than 12 outer ones, and those further ones are subtracted at water's own chemical potential. The solute's conformation isn't searched again among the waters, so it may keep an inner hydrogen bond that they would really open. A free ligand, or an ion with only water's ligands, usually has the mean of two or three independent searches. Any CCSD(T) value with outer waters is ωB97M-V's, plus what CCSD(T) changes in the reaction without them, in which each proton is for this counted as H₃O⁺ less H₂O. There is none if a species has another form among the waters.", "free_energies": "All methods share the terms for nuclear motion: a rigid rotor with B3LYP-D4's unscaled harmonic vibrations, from differences of its forces, with Grimme's free-rotor entropy for modes under about 100 cm⁻¹. Small imaginary wavenumbers, which waters' nearly free turns often give, count as real. The terms include the spin's multiplicity and the symmetry number, which for a complex and its clusters is that of its donors on the nearest ideal polyhedron, halved if it's chiral and its ligand isn't. A linear complex has the whole molecule's, if that is larger. Other forms, conformers and orbital degeneracy aren't counted. Solutes are at 1 mol/L, and water is the pure liquid.", "stand_ins": "So it searched again, with a closed-shell element standing in for the centre, for the outer waters of [V(H₂O)₆]²⁺. DFT relaxed both results with the real element, and the second was taken if it was clearly lower or a new form.", "energies": "Final energies are single points by PySCF, in the def2-TZVPD basis with density fitting, in SMD's continuum of water at 25 °C, with SMD18's radii for Br and I and at least 2 Å for each metal. Elements past Kr have def2's scalar-relativistic core potentials, and there is no other relativity, no spin–orbit coupling and no counterpoise correction. The second continuum is C-PCM, with 1.2 times the van der Waals radii (1.32 Å for H, and at least 2.4 Å for metals) and no surface tensions. The values in a vacuum are on the same structures. There most ions with two or more negative charges don't bind their last electrons, which only the basis holds in. Open shells are unrestricted. Several fillings of the centre's open shell were tried where its levels lie close.", "water": "With outer waters, a water molecule's chemical potential is the step from (H₂O)₁₂ to (H₂O)₁₃, by the means of about 16 searches of each. Without them, it's that of one molecule in the continuum, at 55.34 mol/L.", "electrons": "The electron is at the standard hydrogen electrode, with H₂ gas at 1 bar calculated in the same method.", "properties": "Charges, spins and Wiberg's bond orders are of ωB97M-V's orbitals in SMD, in intrinsic atomic orbitals that are built on the free atoms' Hartree–Fock orbitals. The frontier levels are that calculation's too, where the lowest empty one is often a diffuse state, and the dipole is about the centre of mass.", "tests": "Of 464 species that were searched again with twice the starts, 13 came out over 14 kJ/mol lower with outer waters, which is 2.5 powers of ten in a constant, and 13 as much higher. The largest fall was 25 kJ/mol. Of 925 searches of outer waters on ions that had several, 1 ended over 25 kJ/mol above their middle one, or the lower of two. Such a stray is left out, but wouldn't be noticed in a complex with a ligand, which nearly always has only one. In 189 reactions with no outer waters, ωB97M-V/def2-QZVPPD was 2.9 kJ/mol from the main method on average (4.2% of their free energies' mean size). In 189 reactions with no outer waters, ωB97M-V by Psi4 was 0.9 kJ/mol from the main method on average (1.3% of their free energies' mean size).", "runs": "The runs below include those on rival forms, whose warnings needn't apply to the forms that are used."}, "results": [{"model": "with 12 outer waters", "equation": "[V(OH)(H₂O)₅]²⁺ + H⁺ + e⁻ ⇌ [V(H₂O)₆]²⁺", "known_error": "Against 76 potentials that were measured, or follow from measured constants, ωB97M-V's values with 12 outer waters were 0.20 V off on average (34% of their mean size), with a mean error of +0.12. The other methods' average misses were: PBE0-D3(BJ) 0.19, r²SCAN-D4 0.31, CCSD(T) 0.08 (on 12). Between like-charged cases that differ only in the ion or the ligand, the 104 changes were off by 35% of their measured mean size, and 96% of the 83 of 0.2 V or more had the right sign. Within one oxidation state, the 46 changes were off by 14% of their measured mean size, and 100% of the 35 of 0.2 V or more had the right sign. The check of ωB97M-V, whose marks were 0.3 V, 50% and 85%, was passed. For the 7 with this case's charges, the mean error was +0.11, with a standard deviation of 0.21. For the 4 with this ion, the mean error was +0.07. For the 47 with only water's ligands, the mean error was +0.14, with a standard deviation of 0.27.", "scatter": "Independent searches of one solute's outer waters scatter by about 6 kJ/mol, which here is a standard deviation of about 0.05 in the value.", "standard potential against the hydrogen electrode, in V": {"ωB97M-V": 0.03, "PBE0-D3(BJ)": -0.04, "r²SCAN-D4": -0.35}, "agreement": "The 3 methods differ in sign, and span 0.38. They share the structures and the model of the water, whose errors aren't in that spread."}, {"model": "with no outer waters", "equation": "[V(OH)(H₂O)₅]²⁺ + H⁺ + e⁻ ⇌ [V(H₂O)₆]²⁺", "known_error": "Against 76 potentials that were measured, or follow from measured constants, ωB97M-V's values with no outer waters were 0.47 V off on average (83% of their mean size), with a mean error of +0.43. The other methods' average misses were: PBE0-D3(BJ) 0.36, r²SCAN-D4 0.27, LC-ωPBE-D3(BJ) 0.44, CCSD(T) 0.29 (on 12). Between like-charged cases that differ only in the ion or the ligand, the 104 changes were off by 29% of their measured mean size, and 99% of the 83 of 0.2 V or more had the right sign. Within one oxidation state, the 46 changes were off by 18% of their measured mean size, and 100% of the 35 of 0.2 V or more had the right sign. The check of ωB97M-V, whose marks were 0.3 V, 50% and 85%, was missed. For the 7 with this case's charges, the mean error was +0.40, with a standard deviation of 0.06. For the 4 with this ion, the mean error was +0.40. For the 47 with only water's ligands, the mean error was +0.43, with a standard deviation of 0.37.", "standard potential against the hydrogen electrode, in V": {"ωB97M-V": 0.3, "PBE0-D3(BJ)": 0.25, "r²SCAN-D4": -0.08, "LC-ωPBE-D3(BJ)": 0.37}, "agreement": "The 4 methods differ in sign, and span 0.45, or 150% of ωB97M-V's value. They share the structures and the model of the water, whose errors aren't in that spread.", "in_another_continuum": {"ωB97M-V in C-PCM": 0.49}}], "change_per_unit_of_pH_V": -0.059, "free_energy's_parts_kJ_per_mol, with H₂ as the reductant": {"ωB97M-V energy in a vacuum": -111.3, "ωB97M-V SMD solvation": 58.4, "B3LYP-D4 nuclear motion, with spin and symmetry": 24.0, "total with no outer waters": -29.0, "ωB97M-V change to the model with outer waters": 26.4, "total with 12 outer waters": -2.6}, "species": [{"species": "[V(OH)(H₂O)₅]²⁺", "spin": "triplet", "spins_tried": ["triplet"], "ωB97M-V_⟨S²⟩": 2.009, "coordination_number": 6, "shape": "octahedral", "opposite_each_other": ["H₂O and H₂O", "H₂O and H₂O", "H₂O and OH"], "bonds_to_the_centre": [{"donor": "OH", "B3LYP-D4_lengths_Å": [1.817], "ωB97M-V_bond_orders": [0.94]}, {"donor": "H₂O", "B3LYP-D4_lengths_Å": [2.046, 2.048, 2.085, 2.089, 2.164], "ωB97M-V_bond_orders": [0.35, 0.35, 0.31, 0.31, 0.23]}], "ωB97M-V_charges_e": {"V": 1.49, "H₂O, on average": 0.19, "OH": -0.41}, "ωB97M-V_spin_on_the_centre": 2.0, "most_positive_proton": {"on": "O", "ωB97M-V_charge_e": 0.45, "B3LYP-D4_bond_length_Å": 0.972}, "ωB97M-V_levels_eV": {"highest filled": -9.933, "lowest empty": -0.239}, "ωB97M-V_dipole_D": 6.07, "ωB97M-V_SMD_solvation_energy_kJ_per_mol": -943.4, "B3LYP-D4_zero_point_energy_kJ_per_mol": 360.3, "symmetry_number": 4, "searched": {"relaxations by the learned potential": 396, "constitutions ranked by DFT": 12, "forms that DFT began to relax": 12}, "B3LYP-D4_harmonic_wavenumbers_cm⁻¹": "32 82 105 114 117 128 137 154 162 174 181 193 198 247 287 306 343 348 368 385 396 412 422 443 455 606 631 633 640 659 685 824 1573 1574 1576 1579 1593 3725 3728 3734 3738 3745 3753 3802 3805 3807 3812 3820", "B3LYP-D4_atoms_Å": "V 0.000 0.000 0.000; O -0.386 -1.603 1.215; O 1.625 0.253 1.407; O 0.811 1.717 -0.762; O -1.256 1.135 1.217; O 1.306 -1.187 -1.117; O -1.287 -0.285 -1.250; H -2.154 0.137 -1.127; H -2.003 1.599 0.803; H -0.194 -2.500 0.891; H 1.926 1.159 1.585; H 2.261 -1.028 -1.025; H 0.269 2.524 -0.795; H 1.316 1.676 -1.592; H 1.531 -0.177 2.273; H 1.131 -1.268 -2.070; H -0.839 1.774 1.821; H -1.238 -1.642 1.682", "its_clusters_with_outer_waters": [{"hydrogen_bonds_given_to_the_outer_waters": 10, "hydrogen_bonds_taken_from_them": 2, "ωB97M-V_charge_on_them_e": 0.7, "B3LYP-D4_bonds_to_the_centre_Å": {"OH": [1.852], "H₂O": [2.043, 2.057, 2.079, 2.104, 2.118]}, "ωB97M-V_chemical_potential_less_that_with_no_outer_waters_kJ_per_mol": -41.6}, {"hydrogen_bonds_given_to_the_outer_waters": 10, "hydrogen_bonds_taken_from_them": 4, "ωB97M-V_charge_on_them_e": 0.63, "B3LYP-D4_bonds_to_the_centre_Å": {"OH": [1.869], "H₂O": [2.045, 2.056, 2.068, 2.08, 2.12]}, "ωB97M-V_chemical_potential_less_that_with_no_outer_waters_kJ_per_mol": -49.6}, {"hydrogen_bonds_given_to_the_outer_waters": 11, "hydrogen_bonds_taken_from_them": 3, "ωB97M-V_charge_on_them_e": 0.67, "B3LYP-D4_bonds_to_the_centre_Å": {"OH": [1.864], "H₂O": [2.014, 2.026, 2.093, 2.106, 2.154]}, "ωB97M-V_chemical_potential_less_that_with_no_outer_waters_kJ_per_mol": -46.1}], "the_first_cluster's_B3LYP-D4_atoms_Å": "V 0.000 0.000 0.000; O -0.245 -1.791 0.980; O 1.693 0.198 1.189; O 0.495 1.781 -0.870; O -1.047 1.009 1.520; O 1.109 -0.993 -1.507; O -1.523 -0.199 -1.035; H -2.223 0.460 -0.881; H -1.890 1.395 1.157; H 0.503 -2.446 1.032; H 2.088 1.083 1.386; H 2.090 -0.777 -1.527; H 0.007 2.608 -0.620; H 1.459 2.009 -1.003; H 2.443 -0.457 1.164; H 0.770 -0.760 -2.387; H -0.551 1.786 1.896; H -0.644 -1.711 1.886; O -3.034 2.159 0.138; H -3.852 2.496 0.532; H -2.460 2.945 -0.010; O 3.697 -0.438 -1.387; H 3.873 -0.902 -0.527; H 4.283 -0.842 -2.045; O -0.927 3.925 -0.041; H -0.541 3.920 0.867; H -0.779 4.813 -0.401; O 2.792 2.662 1.514; H 3.047 2.669 0.556; H 3.610 2.752 2.024; O 3.667 -1.594 1.033; H 3.128 -2.419 1.078; H 4.341 -1.637 1.753; O 1.784 -3.570 0.964; H 1.688 -3.847 0.016; H 1.715 -4.375 1.498; O -1.457 -1.104 3.285; H -1.402 -0.215 2.868; H -0.880 -1.055 4.063; O 0.252 3.237 2.312; H 1.214 3.128 2.112; H 0.194 3.605 3.207; O 3.100 2.252 -1.126; H 3.446 2.829 -1.849; H 3.452 1.345 -1.279; O 1.446 -3.804 -1.699; H 0.630 -4.253 -1.969; H 1.229 -2.847 -1.715; O 5.549 -1.704 3.028; H 6.395 -1.301 2.775; H 5.281 -1.223 3.826; O 3.988 3.951 -3.083; H 4.952 4.068 -3.098; H 3.764 3.668 -3.984"}, {"species": "[V(H₂O)₆]²⁺", "spin": "quartet", "spins_tried": ["quartet"], "ωB97M-V_⟨S²⟩": 3.753, "coordination_number": 6, "shape": "octahedral", "bonds_to_the_centre": [{"donor": "H₂O", "B3LYP-D4_lengths_Å": [2.154, 2.156, 2.156, 2.156, 2.157, 2.157], "ωB97M-V_bond_orders": [0.25, 0.25, 0.25, 0.25, 0.25, 0.25]}], "ωB97M-V_charges_e": {"V": 1.17, "H₂O, on average": 0.14}, "ωB97M-V_spin_on_the_centre": 2.95, "most_positive_proton": {"on": "O", "ωB97M-V_charge_e": 0.435, "B3LYP-D4_bond_length_Å": 0.971}, "ωB97M-V_levels_eV": {"highest filled": -7.873, "lowest empty": 0.322}, "ωB97M-V_dipole_D": 4.52, "ωB97M-V_SMD_solvation_energy_kJ_per_mol": -885.0, "B3LYP-D4_zero_point_energy_kJ_per_mol": 384.9, "B3LYP-D4_symmetric_stretch_of_the_bonds_to_the_centre_cm⁻¹": 336, "symmetry_number": 24, "searched": {"relaxations by the learned potential": 264, "constitutions ranked by DFT": 4, "forms that DFT began to relax": 4}, "B3LYP-D4_harmonic_wavenumbers_cm⁻¹": "32i 80 104 105 106 111 112 114 132 134 144 146 147 155 164 301 301 336 347 355 360 365 372 378 385 391 396 529 537 545 556 570 572 1576 1579 1581 1582 1585 1586 3752 3753 3753 3754 3754 3755 3824 3825 3825 3825 3826 3827", "B3LYP-D4_atoms_Å": "V 0.000 0.000 0.000; O -0.039 1.340 -1.690; O 0.131 -1.325 1.696; O 2.131 0.304 0.123; O 0.269 -1.653 -1.356; O -2.143 -0.217 -0.075; O -0.259 1.654 1.360; H 2.665 -0.384 0.552; H -0.571 2.148 -1.610; H -2.533 -0.973 0.392; H -0.290 -1.038 2.523; H 1.080 -2.179 -1.266; H -1.098 2.140 1.327; H -0.144 -2.248 1.571; H -0.263 0.966 -2.557; H 2.600 0.526 -0.698; H 0.436 2.332 1.374; H -0.453 -2.298 -1.427; H -2.569 -0.203 -0.947", "its_clusters_with_outer_waters": [{"hydrogen_bonds_given_to_the_outer_waters": 12, "hydrogen_bonds_taken_from_them": 6, "ωB97M-V_charge_on_them_e": 0.51, "B3LYP-D4_bonds_to_the_centre_Å": {"H₂O": [2.163, 2.166, 2.173, 2.183, 2.188, 2.192]}, "ωB97M-V_chemical_potential_less_that_with_no_outer_waters_kJ_per_mol": -18.2}, {"hydrogen_bonds_given_to_the_outer_waters": 12, "hydrogen_bonds_taken_from_them": 4, "ωB97M-V_charge_on_them_e": 0.61, "B3LYP-D4_bonds_to_the_centre_Å": {"H₂O": [2.166, 2.168, 2.171, 2.175, 2.18, 2.183]}, "ωB97M-V_chemical_potential_less_that_with_no_outer_waters_kJ_per_mol": -19.5}, {"hydrogen_bonds_given_to_the_outer_waters": 12, "hydrogen_bonds_taken_from_them": 5, "ωB97M-V_charge_on_them_e": 0.55, "B3LYP-D4_bonds_to_the_centre_Å": {"H₂O": [2.166, 2.176, 2.177, 2.179, 2.18, 2.184]}, "ωB97M-V_chemical_potential_less_that_with_no_outer_waters_kJ_per_mol": -20.4}], "the_first_cluster's_B3LYP-D4_atoms_Å": "V 0.000 0.000 0.000; O -0.088 0.649 -2.087; O 0.161 -0.662 2.053; O 2.060 0.744 0.079; O 0.797 -1.850 -0.794; O -2.070 -0.692 -0.057; O -0.716 1.954 0.626; H 2.576 0.227 0.745; H -0.266 1.622 -2.170; H -2.188 -1.624 0.250; H -0.374 -0.153 2.720; H 1.303 -2.428 -0.162; H -1.566 1.917 1.119; H -0.050 -1.618 2.211; H 0.780 0.471 -2.511; H 2.491 0.581 -0.785; H -0.048 2.436 1.176; H 0.151 -2.434 -1.261; H -2.372 -0.710 -0.999; O -2.286 -0.879 -2.750; H -1.514 -0.272 -2.776; H -2.927 -0.577 -3.436; O 1.526 2.954 1.741; H 1.777 3.845 1.454; H 1.947 2.345 1.098; O -0.691 3.265 -1.810; H -0.833 2.975 -0.879; H -1.566 3.526 -2.135; O -1.407 0.652 3.811; H -2.119 0.898 3.177; H -1.032 1.495 4.109; O 2.891 -0.814 2.137; H 3.410 -0.530 2.905; H 1.942 -0.707 2.383; O 2.448 -0.339 -2.475; H 3.043 -0.669 -3.164; H 2.047 -1.125 -2.044; O -3.097 1.147 1.702; H -2.953 0.426 1.044; H -4.000 1.473 1.572; O -2.238 -3.382 0.427; H -3.095 -3.827 0.506; H -1.921 -3.542 -0.496; O 2.152 -3.309 1.037; H 2.597 -2.553 1.475; H 1.350 -3.462 1.585; O -4.131 -0.136 -4.647; H -3.734 0.114 -5.497; H -4.665 0.634 -4.395; O -1.183 -3.253 -2.066; H -1.044 -3.905 -2.769; H -1.645 -2.479 -2.478; O -0.308 -3.323 2.326; H -1.052 -3.471 1.690; H -0.587 -3.706 3.170"}], "run_times": ["a search by a learned potential (OrbMol-v2, with a cheap continuum), with single points by B3LYP-D4 in C-PCM water in PySCF, 3 runs (3 to 21 atoms): 18 to 199 s each on 8 vCPUs (AMD EPYC).", "relaxation of the likeliest forms by B3LYP-D4 in C-PCM water, in PySCF, 3 runs (18 to 21 atoms): 263 to 700 s each on 8 vCPUs (AMD EPYC).", "a search by a learned potential (OrbMol-v2, with a cheap continuum), with single points and forces by B3LYP-D4 in C-PCM water in PySCF, 3 runs (19 to 21 atoms): 222 to 255 s each on 8 vCPUs (AMD EPYC).", "relaxation of the likeliest forms by B3LYP-D4 in C-PCM water, in PySCF (3 atoms): 17 s on 4 vCPUs (AMD EPYC).", "vibrations by B3LYP-D4 in C-PCM water, in PySCF, 2 runs (2 to 3 atoms): 5 to 7 s each on 4 vCPUs (AMD EPYC).", "def2-TZVPD single points in PySCF, in four functionals in SMD water, and in ωB97M-V also in C-PCM and a vacuum, 9 runs (2 to 19 atoms): 5 to 510 s each on 4 vCPUs (AMD EPYC, Intel Xeon).", "vibrations by B3LYP-D4 in C-PCM water, in PySCF, 2 runs (18 to 19 atoms): 312 to 344 s each on 16 vCPUs (Intel Xeon).", "a search of outer waters by a learned potential (OrbMol-v2, with a cheap continuum), 6 runs (54 to 55 atoms): 585 to 1,367 s each on 32 vCPUs (AMD EPYC, Intel Xeon).", "relaxation with outer waters by B3LYP-D4 in C-PCM water, in PySCF, 9 runs (54 to 55 atoms): 709 to 1,677 s each on 16 vCPUs (AMD EPYC, Intel Xeon).", "vibrations with outer waters by B3LYP-D4 in C-PCM water, in PySCF, 18 runs (54 to 55 atoms): 1,500 to 2,150 s each on 32 vCPUs (AMD EPYC, Intel Xeon).", "def2-TZVPD single points in PySCF, in three functionals in SMD water, 6 runs (54 to 55 atoms): 1,299 to 1,501 s each on 16 vCPUs (AMD EPYC, Intel Xeon).", "a search of outer waters by a learned potential (OrbMol-v2, with a cheap continuum), with a closed-shell stand-in for the centre, 3 runs (55 atoms): 1,078 to 1,456 s each on 32 vCPUs (AMD EPYC, Intel Xeon).", "relaxation by B3LYP-D4 in C-PCM water, in PySCF (2 atoms): 17 s on 4 vCPUs (AMD EPYC)."]}